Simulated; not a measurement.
{"formula": "Na2SiO3", "space_group": "Cmc2_1", "property": "relaxed structure and ground state", "method": {"name": "PBE", "program": "VASP 6.6.1", "in_general": "The crystal is relaxed with density functional theory in VASP, a plane-wave PAW code, using PBE, a GGA functional, with spin. DFT starts from a learned potential's guess (PET-MAD or PET-OMat) where that lies near the starting structure, and from the starting structure too where the guess goes far. A few collinear magnetic orders are tried wherever a moment survives, and the relaxation keeps the starting symmetry unless such an order lowers it. All this is at 0 K, for perfectly ordered crystals, without zero-point energy, spin–orbit coupling, a Hubbard U or long-range dispersion forces. VASP gives the energies, forces and stresses, and our own optimiser moves the atoms and the cell, with the stress corrected for the finite cutoff."}, "structure": {"cell": {"a": 10.632, "b": 6.159, "c": 4.878}, "sites": [["Na", "8b", 0.165, 0.1612, 0], ["Si", "4a", 0, 0.3424, 0.4648], ["O", "4a", 0, 0.416, 0.1287], ["O", "8b", 0.1296, 0.2121, 0.5193]], "relaxed_in": "PBE", "starting_structure": "a measured one from the Crystallography Open Database", "before_relaxation": {"space_group": "Cmc2_1", "cell": {"a": 10.43, "b": 6.02, "c": 4.81}, "sites": [["Na", "8b", 0.166, 0.161, 0], ["Si", "4a", 0, 0.334, 0.437], ["O", "4a", 0, 0.423, 0.105], ["O", "8b", 0.13, 0.214, 0.5]]}}, "values": {"volume_Å3_per_atom": 13.31, "density_g_per_cm3": 2.54, "formation_energy_eV_per_atom": -2.339, "band_gap_eV": 3.86, "least_direct_gap_eV": 4.14, "magnetic_order": "none"}, "measured": ["Measured at an unlisted temperature: a = 10.430 Å, b = 6.020 Å and c = 4.810 Å (Grund and Pizy, Acta Crystallographica 5, 837, 1952; COD 2310858). The relaxed volume is 5.8% larger. In the measured cell, the relaxed fractional coordinates put every atom within 0.08 Å of its measured place."], "notes_on_the_results": {"notes": ["Relaxed Na₂SiO₃: space group Cmc2_1, 12 atoms in the primitive cell, 13.31 Å³ per atom, 2.54 g/cm³", "Neighbours: Na has 5 O at 2.32 to 2.58 Å [distorted NaO₅ trigonal bipyramid]. Si has 4 O (2 at 1.62, 1 at 1.69 and 1 at 1.70 Å) [SiO₄ tetrahedron, angles 103 to 117°]. O1 has 2 Si at 1.69 and 1.70 Å (134° apart) and 2 Na at 2.44 Å. O2 has 1 Si at 1.62 Å and 4 Na at 2.32 to 2.58 Å. The shortest Na–Si distance is 3.08 Å, Si–Si 3.12 Å and Na–Na 3.15 Å.", "Formation energy: −2.339 eV per atom, from bcc Na (space group Im-3m), Si (space group Fd-3m) and O₂ molecules.", "Magnetism: no moments survive from a start with parallel spins.", "Band gap (PBE): 3.86 eV, indirect, from the zone-boundary point k = (0, 0, 0.5) to Γ. The least direct gap is 4.14 eV, at Γ. Here k is in the reciprocal axes of the conventional cell."]}, "run_times": {"this_calculation": ["VASP, PBE single point, 2 runs (12 atoms): 29 s (120 k-points) and 31 s (36 k-points, spin-polarised, light settings) on 16 vCPUs (AMD EPYC).", "The learned potential PET-OMat, finite-difference Hessian to precondition DFT's relaxation (12 atoms): 9 s on 4 vCPUs (AMD EPYC).", "VASP, PBE relaxation (12 atoms, 36 k-points, 3 steps): 48 s on 16 vCPUs (AMD EPYC).", "VASP, PBE single point with band energies (12 atoms, 75 k-points, bands at 120 k-points): 71 s on 16 vCPUs (AMD EPYC).", "Together these used 48 vCPU-minutes."]}}